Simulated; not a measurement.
{"formula": "In4As3P", "space_group": "Pmm2", "property": "band gap under pressure", "method": {"name": "r²SCAN+rVV10, from cells of slightly less and more volume with the shape and atoms relaxed, at 0 K", "program": "dft", "known_error": "In our tests of r²SCAN on nine mostly stiff crystals without moments, the gap's dE/d ln V was on average 1.0 eV from the measured one and its dE/dP 7 meV per GPa, though a soft crystal's error per GPa can be many times that."}, "caution": "The crystal's structure or ground state is in some doubt; see the notes after the results.", "values": {"gap_slope_with_pressure_meV_per_GPa": 87.3, "gap_slope_with_log_volume_eV": -5.47, "least_direct_gap_slope_with_log_volume_eV": -5.47, "hydrostatic_bulk_modulus_GPa": 62.7}, "structure": {"cell": {"a": 4.264, "b": 8.531, "c": 6.032}, "sites": [["In", "1a", 0, 0, 0], ["In", "1b", 0, 0.5, 0.0153], ["In", "2h", 0.5, 0.2559, 0.4997], ["As", "1c", 0.5, 0, 0.2544], ["As", "2g", 0, 0.2536, 0.7538], ["P", "1d", 0.5, 0.5, 0.2533]], "relaxed_in": "r²SCAN+rVV10", "starting_structure": "a calculated one from the Materials Project"}, "ground_state": {"method": "r²SCAN+rVV10", "program": "dft", "energy_above_hull_meV_per_atom": 2, "band_gap_eV": 0.33, "magnetic_order": "none"}, "notes_on_the_results": {"notes": ["With 1% less and more volume (steps of 0.01 in ln V), and the shape and atoms relaxed, the pressure changes by +0.64 and −0.61 GPa, which is a bulk modulus of 62.7 GPa. Each 1% of volume changes a by 0.34%, b by 0.34% and c by 0.32%.", "The r²SCAN+rVV10 gap changes by +55 meV when squeezed and by −55 meV when stretched, so dE/d ln V is −5.47 eV and dE/dP is 87.3 meV per GPa.", "The gap stays direct, so the least direct gap has nearly the same slope.", "The remaining notes are on the crystal's structure and ground state.", "In r²SCAN+rVV10, a gap as narrow as this crystal's is often half the real one, or less."]}, "run_times": {"this_property": ["r²SCAN+rVV10 relaxation in a fixed cell, 6 runs (8 atoms, 180 k-points): from 8 s (1 step) to 47 s (3 steps) on 16 vCPUs, summing to 2.5 min.", "r²SCAN+rVV10 single point with band energies, 3 runs (8 atoms, 108 k-points): from 18 s (bands at 54 k-points) to 34 s (bands at 42 k-points) on 4 vCPUs, summing to 71 s.", "Together these used 44 vCPU-minutes."]}}